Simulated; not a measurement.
{"formula": "La2IrPt3Si4", "space_group": "P-4m2", "property": "Bader charges", "method": {"name": "r²SCAN, with Bader's analysis of the density", "program": "our DFT code", "known_error": "In our tests on over 100 crystals, our DFT code's and VASP's mean charges of an element differed by 0.01 e in the median, and by about 0.3 e at most, in perchlorates, where our DFT code's match a calculation with all the electrons."}, "notes": ["Sites are numbered by element in the order of the structure's list, and are given only where an element's atoms differ by 0.05 e or more.", "A Bader charge is not an oxidation state: in a salt it's usually smaller, and in an alloy it also counts how the atoms share the space.", "Our own script averages the atoms' charges, and gives any maximum of the density on a bond between two like atoms of a non-metal or metalloid to those atoms.", "Electrons between the atoms, as in an electride, count as an atom's unless the density has a maximum there.", "The values leave out spin–orbit coupling."], "values": {"mean_charges_e": {"La": 1.62, "Ir": -1.23, "Pt": -1.7, "Si": 0.78}, "charges_of_unlike_sites_e": {"Pt1": -1.21, "Pt2": -1.95, "Si1": 0.87, "Si2": 0.87, "Si3": 0.68}, "mean_basin_volumes_Å3": {"La": 19.7, "Ir": 22.0, "Pt": 23.2, "Si": 12.2}}, "structure": {"cell": {"a": 4.231, "c": 10.061}, "sites": [["La", "2g", 0, 0.5, 0.2564], ["Ir", "1a", 0, 0, 0], ["Pt", "1b", 0.5, 0.5, 0], ["Pt", "2g", 0, 0.5, 0.6219], ["Si", "1c", 0.5, 0.5, 0.5], ["Si", "1d", 0, 0, 0.5], ["Si", "2g", 0, 0.5, 0.8702]], "relaxed_in": "r²SCAN", "starting_structure": "a calculated one from the Alexandria database"}, "ground_state": {"method": "r²SCAN", "program": "our DFT code", "energy_above_hull_meV_per_atom": 21, "magnetic_order": "none"}, "run_times": {"this_property": ["Our DFT code, r²SCAN single point with Bader charges (10 atoms, 486 k-points): 40 s on 4 vCPUs (AMD EPYC)."]}}